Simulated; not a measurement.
{"formula": "Sr3US7", "space_group": "Imm2", "property": "refractive index and optical absorption", "method": {"name": "r²SCAN+rVV10 by independent particles, moved to HSE06's gap, without excitons, local fields, phonons or spin–orbit coupling", "program": "dft", "known_error": "In our test on PbTe, whose gap spin–orbit coupling nearly closes, this method falsely made it a solar cell of 28% efficiency."}, "notes": ["Spin–orbit coupling, which is left out, splits a partly filled f shell, and may change the gap and this spectrum markedly.", "The onsets share the error of HSE06's gap. We have no test on such magnets, and in our tests on four magnetic dioxides of actinides HSE06 missed the measured gap by 0.3 eV on average.", "The remaining notes are on the crystal's structure and ground state.", "A partly filled 5f shell has several states in r²SCAN, and a calculation can end in one that is up to 0.1 eV per atom above the lowest, with another gap and another ranking of the magnetic orders.", "The ground state's moments on uranium are the spins alone, without the orbital moments that spin–orbit coupling brings. The real moments on uranium, and their order, may be quite different, or they may vanish.", "r²SCAN puts the filled 5f levels of uranium too high and the empty ones too low, so the real gap may be much wider than r²SCAN's.", "The ground state's two gaps alone don't show whether spin–orbit coupling has inverted the bands.", "With spin–orbit coupling a gap in r²SCAN+rVV10 is usually too narrow, unless the bands are inverted, so it needn't be nearer the real one than the gap without.", "r²SCAN+rVV10 can choose the wrong magnetic order, or give one to a crystal that really has none."], "caution": "Some of these results are doubtful; see the notes after them.", "values": {"refractive_index_at_long_wavelengths": 2.23, "electronic_permittivity": 4.99, "refractive_index_at_589_nm": 2.34, "refractive_index_at_589_nm_by_polarisation": {"along a": 2.39, "along b": 2.37, "along c": 2.25}, "birefringence_at_long_wavelengths": 0.103, "birefringence_at_589_nm": 0.138, "abbe_number": null, "onset_of_direct_absorption_at_1_per_μm_eV": 2.57, "onset_above_band_gap_eV": 0.45, "onset_of_direct_absorption_at_10_per_μm_eV": 4.2, "direct_absorption_at_589_nm_per_μm": 0, "efficiency_of_an_ideal_solar_cell_0.5_μm_thick_by_direct_absorption_percent": 8.2}, "structure": {"cell": {"a": 5.434, "b": 11.473, "c": 8.77}, "sites": [["Sr", "2a", 0, 0, 0], ["Sr", "4d", 0, 0.2601, 0.2956], ["U", "2b", 0, 0.5, 0.9099], ["S", "2a", 0, 0, 0.3456], ["S", "4c", 0.3073, 0, 0.7075], ["S", "4d", 0, 0.2649, 0.9484], ["S", "4d", 0, 0.4089, 0.6031]], "relaxed_in": "r²SCAN+rVV10", "starting_structure": "a calculated one, made by putting other elements into a structure from the Materials Project or the Crystallography Open Database and relaxing it with the learned potential PET-OMat"}, "ground_state": {"method": "r²SCAN+rVV10", "program": "dft", "energy_above_hull_meV_per_atom": 12, "magnetic_order": "ferromagnetic", "kind_of_order_is_decided_in_this_method": false}, "notes_on_the_results": {"notes": ["Spin–orbit coupling takes much of r²SCAN+rVV10's gap, so this spectrum, which lacks it, may be far from the real one.", "Every transition is moved up by 1.77 eV, which makes the least direct gap 2.53 eV, as in HSE06. The band gap in HSE06 is 2.11 eV, and without phonons nothing is absorbed between the two.", "The transition across r²SCAN+rVV10's least direct gap, at Γ, is forbidden or nearly so: its Kane energy 2|p|²/m is under 0.01 eV. The first transition at that point whose mean Kane energy is 1 eV or more lies 2.60 eV higher.", "Some polarisation reaches 1 per μm at 2.55 eV, and at 2.71 eV all of them do, a spread of 0.17 eV. By axis, it is first reached at 2.55 eV along a, 2.60 eV along b and 2.71 eV along c. In between, the strongest absorption falls back to 1.5 per μm, at 2.63 eV.", "Up to 10 eV, the mean ε₂, smoothed by 0.1 eV, has peaks of 0.86 at 2.9 eV, 3.4 at 5.0 eV, 4.5 at 5.8 eV and 8.6 at 9.0 eV.", "The mean index rises by 0.1637 from 656 to 486 nm, for an Abbe number of 8.2, which doesn't count, since the crystal absorbs at or near those wavelengths.", "Sunlight (AM1.5G) offers 12.2 mA/cm² above the band gap of 2.11 eV, of which a film 500 nm thick on a mirror, with no reflection at its front, absorbs 5.0 by direct transitions. With only the radiative loss of a perfect absorber with that gap, a film's efficiency would be 8.2%. With so indirect a gap a real film also absorbs with a phonon's help, as silicon does, and could be far more efficient. That is as uncertain as the absorption near the edge.", "The shift exceeds the gap that it corrects, so the strength of the absorption near the edge is uncertain. Where that absorption is strong, the index is uncertain too, even at long wavelengths. In a magnet one shift for all transitions is crude, and those within an ion's own shell, which colour many such crystals, are missing. Local fields, which are strong in a molecule or a molecular ion, would lower the index most along its bonds, and can halve the birefringence. With uranium, spin–orbit coupling could lower the edge by anything from almost nothing to about 1.2 eV, and no value from this spectrum is corrected for that. If p, d or f levels of uranium form a band edge, spin–orbit coupling mixes them, which can brighten a weak or forbidden transition, though not one that parity forbids, and can shrink the spread between polarisations. r²SCAN+rVV10 misplaces the f levels of uranium, so the transitions from or to them are unreliable.", "The remaining notes are on the crystal's structure and ground state.", "The magnetic order is undecided, since the lowest states are too close to rank with confidence."]}, "run_times": {"this_property": ["HSE06 single point with band energies, 2 runs (11 atoms, 32 k-points, bands at 4 k-points, spin-polarised): 4.8 to 13 min each on 16 vCPUs (Intel Xeon).", "PBEsol+U single point, 2 runs (11 atoms, 12 k-points, spin-polarised): 17 s each on 4 vCPUs (Intel Xeon).", "PBEsol+U search for the lowest filling of the orbitals (11 atoms, 12 k-points, spin-polarised, light settings): 98 s on 4 vCPUs (Intel Xeon).", "r²SCAN+rVV10 single point with independent-particle optics, 2 runs (11 atoms, 192 k-points, spin-polarised): 96 s (1 k-point for the optics, 44 empty bands) and 9.7 min (78 empty bands, k·p interpolation between the k-points) on 16 vCPUs (Intel Xeon).", "Together these used 7.9 vCPU-hours."]}}